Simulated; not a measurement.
{"formula": "AgCuCdSiS4", "space_group": "I-4", "property": "surface energy and band edges", "of": {"face": "(1 0 3)", "terminations": ["half a plane of Ag, with S at 0.26 Å beneath it as cut", "half a plane of Ag, with S at 0.45 Å beneath it as cut"]}, "method": {"name": "r²SCAN on a slab", "program": "dft"}, "notes": ["The cut leaves half of one plane on each side, and a face that ends in a whole plane can have very different values.", "The cut breaks 3.6 Ag–S (2.53 Å), 3.6 Cu–S (2.30 Å), 1.8 Cd–S (2.57 Å) and 1.8 Si–S (2.14 Å) bonds per nm², for the two new faces together.", "The slab's two sides differ, so its energy and stress are their means, and any pair of numbers is in the order of the terminations.", "The slab is bare and stoichiometric. A learned potential (PET-OMat) chose its cut.", "The remaining notes are on the crystal's structure and ground state.", "r²SCAN puts Cu's and Ag's filled d levels too high, so such a compound's gap is typically 0.6 to 1.1 eV too narrow, and can close."], "caution": "Some of these results are doubtful; see the notes after them.", "values": {"mean_surface_energy_J_per_m2": null, "ionisation_energy_eV": null, "electron_affinity_eV": null}, "structure": {"cell": {"a": 5.555, "c": 10.663}, "sites": [["Ag", "2a", 0, 0, 0], ["Cu", "2b", 0, 0, 0.5], ["Cd", "2c", 0, 0.5, 0.25], ["Si", "2d", 0, 0.5, 0.75], ["S", "8g", 0.1992, 0.2644, 0.6291]], "relaxed_in": "r²SCAN", "starting_structure": "a calculated one from the Open Quantum Materials Database", "slab": {"atoms": 96, "thickness_A": 18.0, "surface_cell": {"a": 10.27, "b": 11.11, "gamma": 74.3}}}, "ground_state": {"method": "r²SCAN", "program": "dft", "energy_above_hull_meV_per_atom": 11, "magnetic_order": "none"}, "notes_on_the_results": {"notes": ["As cut, the slab has an electric field inside, from a polar cut or from charge that passes between its sides, and it wasn't relaxed. Another termination of this face needn't have one. Such a field tilts a slab's levels, and makes its energy depend on its thickness. So its figures are unreliable, and none is given as a value."], "on_the_method": {"known_error": "None applies, since it gives no value."}}, "run_times": {"this_property": ["The learned potential PET-OMat, first guess at the structure, which DFT may not use (8 atoms): 15 s on 4 vCPUs (AMD EPYC).", "The learned potential PET-OMat, screening and relaxations of candidate slabs, 3 runs (at most 128 atoms): from 52 s (1 face) to 4.6 min (14 faces) on 16 vCPUs, summing to 7.3 min.", "r²SCAN single point, 12 runs: from 14 s (32 atoms, 6 k-points, cell with vacuum) to 5.1 min (96 atoms, 30 k-points, cell with vacuum) on 16 vCPUs (AMD EPYC), summing to 11 min.", "r²SCAN single point, 7 runs: from 15 s (8 atoms, 80 k-points) to 34 s (24 atoms, 16 k-points, cell with vacuum) on 4 vCPUs (AMD EPYC), summing to 2.5 min.", "r²SCAN relaxation in a fixed cell, 6 runs (cell with vacuum): from 17 s (24 atoms, 9 k-points, 5 steps) to 64 s (48 atoms, 9 k-points, 8 steps) on 16 vCPUs (AMD EPYC), summing to 3.1 min.", "r²SCAN single point with band energies, 3 runs (cell with vacuum): from 53 s (32 atoms, 16 k-points, bands at 38 k-points) to 64 s (48 atoms, 8 k-points, bands at 22 k-points) on 16 vCPUs (AMD EPYC), summing to 3.0 min.", "r²SCAN single point with band energies, 2 runs (8 atoms, bands at 1 k-point): 7 s (4×4×4 k-mesh) and 8 s (5×5×5 k-mesh) on 4 vCPUs (AMD EPYC).", "HSE06 single point with band energies (8 atoms, 5×5×5 k-mesh, bands at 1 k-point): 17 s on 16 vCPUs (AMD EPYC).", "HSE06 single point, 3 runs (cell with vacuum): from 44 s (32 atoms, 4 k-points) to 89 s (32 atoms, 6 k-points) on 16 vCPUs (AMD EPYC), summing to 3.0 min.", "Together these used 7.6 vCPU-hours.", "These runs were for 4 cuts of its faces together."]}}